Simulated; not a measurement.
{"formula": "VNi9Al2", "space_group": "P4/mmm", "property": "magnetic ground state among collinear orders", "method": {"name": "r²SCAN", "program": "dft", "known_error": "On metals of V to Ni other than oxides and halides in our tests, it told rightly whether a magnet has a net moment or is an antiferromagnet in 82 of 96, made strong magnets' net moments 14% too large on average, and gave moments to 13 of 22 that have no magnetic order. Its competing phases and elements may have used any of our builds. Put on one zero, their energies agreed within 0.13 meV per atom in nine of ten, but about one magnetic run in fifty ended in another state."}, "notes": ["The moments are spins alone, and a site's is that within a sphere whose radius is about 0.4 of its atom's shortest bond.", "A label such as Ni1 counts that element's sites, in the structure's order.", "Moments that are too large can reverse the polarisation's sign, as they do in iron.", "In our tests r²SCAN made most magnetic metals' net moments too large, a few by over half. A weak moment can be several times too large, and even a large one may not be real."], "caution": "Some of these results are doubtful; see the notes after them.", "values": {"magnetic_order": "ferrimagnetic", "kind_of_order_is_decided_in_this_method": false, "net_moment_μB_per_formula_unit": 0.79, "magnetisation_T": 0.07, "site_moments_μB": {"V": -0.14, "Ni1": 0.04, "Ni2": 0.23, "Ni3": 0.19, "Ni4": 0.07}, "spin_polarisation_at_fermi_level_percent": -75, "list_of_orders": [{"order": "parallel spins on Ni2 and Ni3 with V opposed", "energy_meV_per_magnetic_atom": 0}, {"order": "spins opposed in all of the Ni3–Ni3 pairs at 6.99 Å", "energy_meV_per_magnetic_atom": 1.1}, {"order": "no moments", "energy_meV_per_magnetic_atom": 4.2}]}, "structure": {"cell": {"a": 3.526, "c": 10.514}, "sites": [["V", "1a", 0, 0, 0], ["Ni", "1c", 0.5, 0.5, 0], ["Ni", "2e", 0, 0.5, 0.5], ["Ni", "2h", 0.5, 0.5, 0.3324], ["Ni", "4i", 0, 0.5, 0.1631], ["Al", "2g", 0, 0, 0.3349]], "relaxed_in": "r²SCAN", "starting_structure": "a calculated one from the Materials Project"}, "ground_state": {"method": "r²SCAN", "program": "dft", "energy_above_hull_meV_per_atom": 0}, "notes_on_the_results": {"notes": ["By their coarse meshes of k-points, the list's energies can be several meV off.", "The polarisation is averaged over about 0.1 eV, and is negative since it favours the minority spin.", "The magnetic order is undecided, since the lowest states are too close to rank with confidence. One of them has opposed spins and no net moment, and the values are for another. Spins are parallel out to 3.53 Å, and opposed in all of the Ni3–V pairs at 4.29 Å and in none of the Ni2–Ni3 pairs at 4.32 Å. DFT often gives a metal weak moments that the real one lacks, so this one's may not be real.", "This is the lowest state found from 13 collinear starts. The list's distances and energies, per magnetic atom, are from rougher runs with fewer k-points, on the structure relaxed from parallel spins. With the full k-points, and relaxed only where that promised a gain, the best other state whose large spins aren't parallel lies 0.8 meV per magnetic atom higher. The atoms that count as magnetic here are all of the V and 4/9 of the Ni."]}}